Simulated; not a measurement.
{"formula": "YTa3O9", "space_group": "P2_1/m", "property": "point defect", "of": {"defect": "Y vacancy"}, "method": {"name": "r²SCAN supercell at one k-point, searched from several starting structures in PBEsol, corrected for its size, and set against HSE06's band edges", "program": "VASP 6.6.1, with our DFT code for the band edges and the permittivity, and pydefect 0.10.1 for the correction"}, "notes": ["Charges from +1 to −3 were calculated, in a supercell of 104 atoms whose images lie 11.1 Å apart. There, at one mean-value k-point, away from Γ, VASP relaxed 41 defect structures with PBEsol, and then, with r²SCAN, the best at each charge that the defect held. A relaxation stops, often at its first step in the second functional, once it is predicted to gain under 4 meV more in the first or 8 meV in the second, and that gain is counted. One that runs out of steps may have up to 50 meV left. The size correction (after Kumagai and Oba) uses a static permittivity taken as 27 to over 200 by axis. In our DFT code's perturbation theory with r²SCAN a polar vibration is imaginary, at 38i cm⁻¹, so the crystal has no static permittivity of its own, and that vibration is taken as real and very soft.", "At a charge of −1 or above, the vacancy's holes can bond the anions around it in many ways. So further starting structures brought those anions together, or moved one towards the empty site. The most promising new structures, if any, were also relaxed in r²SCAN, and count where it finds them clearly lower. A still lower one isn't ruled out.", "Each charge's spin was chosen at a k-point that splits degenerate levels, and in PBEsol unless another came close there, so a higher one may be the true one. Only the nearest neighbours are listed, so longer bonds may be left out. In such a compound of Ta, HSE06's gap may be too wide as well as too narrow, and the levels' depths err with it. The edges' error also passes into the formation energies of charged states, and of those with a shallow or localised carrier.", "The remaining notes are on the crystal's structure and ground state.", "In a wide-gap oxide of Ti, V, Nb, Ta, Mo or W, the gap in r²SCAN is typically 0 to 15% below the measured edge of absorption, by our tests."], "caution": "Some of these results are doubtful; see the notes after them.", "values": {"host_band_gap_eV": 4.89, "stable_charges": [1, -3], "transition_levels": [{"charges": "+1/-3", "above_valence_band_eV": 1.09, "below_conduction_band_eV": 3.8}], "formation_energy_with_fermi_level_at_valence_band_top_eV": {"+1": 4.45, "0": 5.93, "-1": 6.91, "-3": 8.81}, "formation_energy_with_fermi_level_in_mid_gap_eV": 1.48, "growth_for_these_energies": {"favours_the_defect": "most", "chemical_potentials_from_elements_at_0_K_eV": {"Y": -8.89}, "in_equilibrium_with": ["O₂ gas at 1000 K and 1 bar", "solid YTaO₄ from the Materials Project", "solid YTa₇O₁₉ from the Materials Project"]}, "opposite_growth": {"chemical_potentials_from_elements_at_0_K_eV": {"Y": -4.09}, "in_equilibrium_with": ["solid YTaO₄ from the Materials Project", "solid YTa₇O₁₉ from the Materials Project", "solid Ta₄O₅ (structure by analogy)"], "adds_to_formation_energy_eV": 4.8}, "unpaired_electrons": {"+1": 2, "-3": 0}, "capture_of_a_carrier": {"charge_before": 1, "captures": "electron", "zero_phonon_line_eV": 3.41, "relaxation_energy_eV": 1.75, "mean_phonon_energy_meV": 83, "huang_rhys_factor": null, "classical_barrier_to_nonradiative_capture_eV": 0.39, "emission_peak_if_radiative_eV": 1.65, "emission_width_at_300_K_eV": 0.94}}, "structure": {"cell": {"a": 5.261, "b": 7.449, "c": 8.221, "beta": 92.45}, "sites": [["Y", "2e", 0.034, 0.25, 0.4351], ["Ta", "2a", 0, 0, 0], ["Ta", "4f", 0.4724, 0.0076, 0.6978], ["O", "2e", 0.0994, 0.25, 0.979], ["O", "2e", 0.3357, 0.25, 0.6546], ["O", "2e", 0.4232, 0.25, 0.3126], ["O", "4f", 0.148, 0.5641, 0.7844], ["O", "4f", 0.2589, 0.5428, 0.467], ["O", "4f", 0.3254, 0.556, 0.1196]], "relaxed_in": "r²SCAN", "starting_structure": "a calculated one from the Materials Project"}, "ground_state": {"method": "r²SCAN", "program": "our DFT code", "energy_above_hull_meV_per_atom": 1, "magnetic_order": "none"}, "notes_on_the_results": {"notes": ["By its imaginary polar vibration the perfect crystal would distort at 0 K, and these numbers are for the undistorted form.", "Aligned by the mean electrostatic potential, HSE06's valence-band top lies 0.69 eV below r²SCAN's, and its conduction-band bottom 0.31 eV above r²SCAN's, whose gap is 3.89 eV with the supercell's settings. These values leave out spin–orbit coupling, which narrows the ground state's gap by 0.05 eV. Unless it is said below, a deep level stays put while those edges move, so its depth changes by that edge's shift.", "The level (+1/−3) takes more than one electron at once (negative U), and there the charge 0 lies 0.39 eV higher, −1 lies 0.28 eV higher and −2 lies 0.23 eV higher with its hole self-trapped (and its self-interaction taken out).", "At a charge of −3, its 8 nearest O (at first 2.32 to 2.49 Å away) move about 0.15 Å outwards. At a charge of +1, with two unpaired electrons and 93% of the atoms' spin on two O, one O atom nearby moves 1.2 Å towards the site, and then has 1 O at 1.23 Å, while one other O atom moves 1.0 Å towards the site.", "At a charge of −1 it or the atoms near it can rearrange, but the best such structure that was found misses being stable by 0.28 eV where it comes nearest: its 8 nearest O (at first 2.32 to 2.49 Å away) move by up to 0.3 Å outwards and 0.1 Å inwards, and two O have formed a bond of 1.49 Å.", "At a charge of +1 the defect can capture an electron from the conduction-band bottom, which frees 3.41 eV. The atoms then move, by 4.6 amu^½ Å in mass-weighted distance, and give 1.75 eV to phonons, so the emission peaks at 1.65 eV. Of that relaxation, 0.36 eV is the correction for the cell's size, mostly for the ions' polarisation beyond it. The motion and its forces are only those within the cell. By the forces that set off that motion, the phonons' mean energy is 83 meV, and so the Huang–Rhys factor is 21. That makes the band 0.90 eV wide at half its height in the cold, and 0.94 eV at 300 K. The two states' parabolas cross 0.39 eV up, which is the classical barrier to capture without light. Any error in HSE06's gap passes into these energies. This capture is at the level (+1/0), 1.48 eV above the valence-band top and 3.41 eV below the conduction-band bottom. That isn't among the levels above, since the state at a charge of 0 misses being stable by 0.39 eV where it comes nearest. In that state, with one unpaired electron and 90% of the atoms' spin on two O, its 8 nearest O (at first 2.32 to 2.49 Å away) move by up to 0.2 Å outwards and 0.4 Å inwards, and two O have formed a bond of 1.34 Å. Stiff modes rule the phonons' mean energy, and far softer ones the atoms' motion, so that Huang–Rhys factor can't be trusted. In our tests in GaN, this method's emission peaks were 0.15 to 0.9 eV too low.", "With the Fermi level at the valence-band top, the formation energy is 7.96 eV at a charge of −2. By these runs that charge is never stable.", "O₂ is taken as no richer than at 1000 K and 1 bar, and all else is at 0 K. With the Fermi level less than 1.95 eV below the conduction-band bottom its energy is below zero, so it would form until it had pushed the Fermi level back.", "The remaining notes are on the crystal's structure and ground state.", "Learned potentials relaxed some other structures of this formula and put them higher, and DFT didn't calculate them, so one may still be lower."], "on_the_method": {"known_error": "This sort of defect wasn't checked systematically, but donors' levels deeper than 0.1 eV were 0.4 eV from measured ones on average, and anion vacancies' 0.6 eV; formation energies were 0.5 eV off for Schottky and Frenkel pairs, nearly all in halides, and a like calculation of neutral oxygen vacancies was 0.8 eV off."}}, "run_times": {"this_property": ["Our DFT code, r²SCAN single point (26 atoms, 36 k-points): 12 s on 4 vCPUs (Intel Xeon 6975P-C).", "Our DFT code, HSE06 single point with band energies (26 atoms, 16 k-points, bands at 5 k-points): 2.1 min on 16 vCPUs (AMD EPYC).", "Our DFT code, r²SCAN single point with band energies (26 atoms, 72 k-points, bands at 4 k-points): 10 s on 16 vCPUs (AMD EPYC).", "Our DFT code, r²SCAN DFPT Γ-point phonons, permittivity and Born charges with their ground state (26 atoms, 36 k-points, further k-points of its own for the field's response): 71 s on 16 vCPUs (AMD EPYC).", "Our DFT code, r²SCAN DFPT Γ-point phonons with their ground state (26 atoms, 112 k-points): 2.3 min on 16 vCPUs (AMD EPYC).", "pydefect, finite-size charge corrections, 53 runs: 2 to 11 s each on 4 vCPUs (AMD EPYC), summing to 3.5 min.", "Its runs, timed or not, include those on the perfect crystal, and any on an element, but not those behind its hull of competing phases."]}}